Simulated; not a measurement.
{"formula": "Sr3BN3", "space_group": "P4/mmm", "property": "refractive index and optical absorption", "method": {"name": "r²SCAN by independent particles, moved to HSE06's gap, without excitons, local fields, phonons or spin–orbit coupling", "program": "dft", "known_error": "In our tests on 54 crystals with direct gaps over 1.2 eV, it missed the refractive index measured below the gap by 3% on average, while Abbe numbers were about a quarter too high, and absorption near the edge was often only half the measured."}, "notes": ["Local fields, which are strong in a molecule or a molecular ion, would lower the index most along its bonds, and can halve the birefringence.", "The onsets share the error of HSE06's gap. In our tests on 150 semiconductors to which it gave 1 to 4 eV, HSE06 missed the measured gap by 0.3 eV on average, and was up to about 1 eV too narrow in ionic ones."], "caution": "Some of these results are doubtful; see the notes after them.", "structure": {"cell": {"a": 3.825, "c": 8.395}, "sites": [["Sr", "1a", 0, 0, 0], ["Sr", "2h", 0.5, 0.5, 0.2858], ["B", "1b", 0, 0, 0.5], ["N", "1c", 0.5, 0.5, 0], ["N", "2g", 0, 0, 0.3392]], "relaxed_in": "r²SCAN", "starting_structure": "a calculated one from the Open Quantum Materials Database"}, "values": {"refractive_index_at_long_wavelengths": 2.24, "electronic_permittivity": 5.0, "refractive_index_at_589_nm": 2.5, "refractive_index_at_589_nm_by_polarisation": {"across c": 2.21, "along c": 3.02}, "birefringence_at_long_wavelengths": 0.507, "birefringence_at_589_nm": 0.815, "abbe_number": null, "onset_of_direct_absorption_at_1_per_μm_eV": 1.88, "onset_above_band_gap_eV": 0.56, "onset_of_direct_absorption_at_10_per_μm_eV": 2.76, "direct_absorption_at_589_nm_per_μm": 2.3, "efficiency_of_an_ideal_solar_cell_0.5_μm_thick_by_direct_absorption_percent": 17.6}, "ground_state": {"method": "r²SCAN", "program": "dft", "energy_above_hull_meV_per_atom": 0, "magnetic_order": "none"}, "notes_on_the_results": {"notes": ["Every transition is moved up by 0.45 eV, which makes the least direct gap 1.34 eV, as in HSE06. That is also its band gap, to within 0.02 eV.", "The transition across r²SCAN's least direct gap, at Γ, is weak: its Kane energy 2|p|²/m is 0.09 eV, as a mean over polarisations (0.13 across c and 0.00 along c). That is summed over the 2 transitions within about 0.03 eV of the lowest. The first transition at that point whose mean Kane energy is 1 eV or more lies 0.82 eV higher.", "Direct absorption that is under 1 per μm, but can still matter in a thick piece, begins at the least direct gap of 1.34 eV.", "Some polarisation reaches 1 per μm at 1.86 eV, and at 2.17 eV all of them do, a spread of 0.30 eV. By axis, it is first reached at 1.86 eV across c and 2.17 eV along c.", "Up to 8 eV, the mean ε₂, smoothed, has peaks of 5.0 at 3.4 eV, 6.0 at 5.4 eV and 4.2 at 7.6 eV.", "Light of 589 nm lies above the direct gap, so the index there is the real part of a complex one, which we haven't tested and which can change fast with the wavelength. The mean index rises by 0.0616 from 656 to 486 nm, for an Abbe number of 24.5, which doesn't count, since the crystal absorbs at or near those wavelengths.", "Sunlight (AM1.5G) offers 35.2 mA/cm² above the band gap of 1.33 eV, of which a film 500 nm thick on a mirror, with no reflection at its front, absorbs 18.9. With only the radiative loss of a perfect absorber with that gap, a film's efficiency would be 17.6%.", "The remaining notes are on the crystal's structure and ground state.", "At its size, the gap in r²SCAN is typically 20 to 40% too narrow, by our tests, and can be under half the real one."]}, "run_times": {"this_property": ["HSE06 single point (7 atoms, 128 k-points): 10 s on 16 vCPUs (AMD EPYC).", "r²SCAN single point with independent-particle optics, 2 runs (7 atoms, 294 k-points): 8 s (1 k-point for the optics, 26 empty bands) and 2.1 min (41 empty bands) on 4 vCPUs (AMD EPYC).", "Together these used 12 vCPU-minutes."]}}